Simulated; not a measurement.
{"formula": "In6IBr5", "space_group": "C2/m", "property": "electric field gradients and quadrupole couplings", "method": {"name": "r²SCAN+rVV10", "program": "dft", "known_error": "In our tests on 74 crystals, 83 quadrupole couplings of various elements lay typically 10% from the measured ones, and within 25% four times in five, though small ones can be far off."}, "notes": ["The gradients are for atoms at rest. Vzz is the tensor's principal value of largest size. A coupling is the size of eQVzz/h, for the isotope's tabulated quadrupole moment Q (Stone, IAEA, INDC(NDS)-0833, 2021). A site's number counts its element's sites in the structure's order.", "Spin–orbit coupling is left out, which can move the gradients at and beside In and I. In our tests it moved some heavy elements' by next to nothing, and Bi's in Bi₂Se₃ by over half."], "caution": "Some of these results are doubtful; see the notes after them.", "values": {"sites": {"In1": {"Vzz_1e21_V_per_m2": 2.96, "asymmetry": 0.88, "isotope": "115In", "quadrupole_coupling_size_MHz": 55.3, "highest_NQR_line_MHz": 8.6}, "In2": {"Vzz_1e21_V_per_m2": -4.06, "asymmetry": 0.12, "isotope": "115In", "quadrupole_coupling_size_MHz": 75.8, "highest_NQR_line_MHz": 12.6}, "I": {"Vzz_1e21_V_per_m2": 9.13, "asymmetry": 0.88, "isotope": "127I", "quadrupole_coupling_size_MHz": 152, "highest_NQR_line_MHz": 41.0}, "Br1": {"Vzz_1e21_V_per_m2": -7.8, "asymmetry": 0.33, "Vzz_axis": "at 84° to its shortest bond (to In)", "isotope": "79Br", "quadrupole_coupling_size_MHz": 58.2, "highest_NQR_line_MHz": 29.6}, "Br2": {"Vzz_1e21_V_per_m2": -4.33, "asymmetry": 0.18, "Vzz_axis": "at 55° to its shortest bond (to In)", "isotope": "79Br", "quadrupole_coupling_size_MHz": 32.3, "highest_NQR_line_MHz": 16.2}, "Br3": {"Vzz_1e21_V_per_m2": -0.182, "asymmetry": 0.76, "Vzz_axis": "along b", "isotope": "79Br", "quadrupole_coupling_size_MHz": 1.36, "highest_NQR_line_MHz": 0.742}}}, "structure": {"cell": {"a": 7.282, "b": 15.472, "c": 8.022, "beta": 115.71}, "sites": [["In", "4i", 0.3015, 0, 0.7777], ["In", "8j", 0.2195, 0.3277, 0.7214], ["I", "2a", 0, 0, 0], ["Br", "2d", 0, 0.5, 0.5], ["Br", "4g", 0, 0.3072, 0], ["Br", "4h", 0, 0.1321, 0.5]], "relaxed_in": "r²SCAN+rVV10", "starting_structure": "a calculated one from the Alexandria database"}, "ground_state": {"method": "r²SCAN+rVV10", "program": "dft", "energy_above_hull_meV_per_atom": 63, "magnetic_order": "none"}, "notes_on_the_results": {"notes": ["By Löwdin's projections, Br1's p orbital along the axis of Vzz holds 1.83 electrons, and the two across it 1.74 each on average; Br2's p orbital along the axis of Vzz holds 1.81 electrons, and the two across it 1.76 each on average; Br3's p orbital along the axis of Vzz holds 1.77 electrons, and the two across it 1.78 each on average. These counts move charge from anions to cations, so they compare only between sites with like neighbours, and to about 0.03 electron. In our tests an imbalance of under 0.2 electron followed the gradient poorly.", "Where the asymmetry is near 1, Vzz's sign and axis say little.", "The remaining notes are on the crystal's structure and ground state.", "The crystal's relaxation moved far from the starting structure.", "At its size, the gap in r²SCAN+rVV10 is typically 20 to 40% too narrow, by our tests, and can be under half the real one."]}, "run_times": {"this_property": ["r²SCAN+rVV10 single point with electric field gradients (12 atoms, 108 k-points): 10 s on 16 vCPUs (Intel Xeon).", "r²SCAN+rVV10 single point (12 atoms, 108 k-points): 22 s on 16 vCPUs (Intel Xeon).", "Together these used 8.5 vCPU-minutes."]}}